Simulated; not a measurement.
{"formula": "CaLa2VO6", "space_group": "R-3", "property": "relaxed structure and formation energy", "method": {"name": "r²SCAN+U (U = 1 eV on V)", "program": "dft", "known_error": "On oxides and halides with a U in our tests, it missed measured formation enthalpies by 0.03 eV per atom and volumes by 1% on average. Its competing phases and elements may have used any of our builds. Put on one zero, their energies agreed within 0.13 meV per atom in nine of ten, but about one magnetic run in fifty ended in another state."}, "notes": ["A learned potential took the relaxation's first steps, and DFT finished it. No distortion of lower symmetry was looked for, except any that an order of spins or orbitals brings, so the crystal may be unstable against one.", "The hull is built from a list of measured and predicted phases of these elements, in the same method. Most of those were relaxed by a learned potential and then loosely by DFT, which in a few left the potential's cell as it was.", "The energies of the metals with a U, and of O₂, F₂ and Cl₂, each have a shift that is fitted to measured formation enthalpies.", "Through its 6 O, Ca shares faces with 2 La, edges with 6 La, and corners with 6 V. Through its 9 O, La shares faces with 1 Ca and 1 V, edges with 3 Ca, 6 La and 3 V, and corners with 6 La. Through its 6 O, V shares faces with 2 La, edges with 6 La, and corners with 6 Ca.", "The formation energy is relative to fcc Ca, double hcp La, V's fitted energy and O₂'s fitted energy.", "Our list of phases has no other structure of this formula, so none was compared.", "The relaxed crystal is itself among the listed phases, one from the Materials Project.", "In our tests on six oxides and oxyhalides of Ti or V with one d electron, the gap in r²SCAN with a U was 0.1 to 0.7 eV too narrow in three, but about 0.8 too wide in the three whose measured gaps are only 0.1 to 0.2 eV.", "r²SCAN+U can choose the wrong magnetic order, or give one to a crystal that really has none.", "A U can give moments to a compound with one d electron that really has none, as it does the metal SrVO₃, and VO₂, whose ions really pair."], "caution": "Some of these results are doubtful; see the notes after them.", "structure": {"cell": {"a": 5.837, "c": 13.515}, "sites": [["Ca", "3a", 0, 0, 0], ["La", "6c", 0, 0, 0.2589], ["V", "3b", 0, 0, 0.5], ["O", "18f", 0.0361, 0.4231, 0.2478]], "relaxed_in": "r²SCAN+U (U = 1 eV on V)", "before_relaxation": {"source": "a calculated one from the Alexandria database", "space_group": "R-3", "cell": {"a": 5.899, "c": 13.678}, "sites": [["Ca", "3a", 0, 0, 0], ["La", "6c", 0, 0, 0.2621], ["V", "3b", 0, 0, 0.5], ["O", "18f", 0.0379, 0.4187, 0.249]]}}, "values": {"formation_energy_eV_per_atom": -3.345, "energy_above_hull_meV_per_atom": 47, "band_gap_eV": 1.26, "gap_is_direct": false, "least_direct_gap_eV": 1.34, "density_g_per_cm3": 5.81, "volume_Å3_per_atom": 13.29, "magnetic_order": "ferromagnetic", "kind_of_order_is_decided_in_this_method": true, "net_moment_μB_per_formula_unit": 1.0, "dimensions_of_bonding": 3, "is_polar": false, "nearest_neighbours_Å": {"V–O": 1.94, "Ca–O": 2.27, "La–O": 2.38}, "neighbours": {"Ca": "6 O at 2.27 Å [CaO₆ octahedron, angles 84 to 96°]", "La": "9 O (3 at 2.38, 3 at 2.69 and 3 at 3.05 Å) [3 more O at 3.48 Å]", "V": "6 O at 1.94 Å [VO₆ octahedron]", "O": "1 V at 1.94 Å, 1 Ca at 2.27 Å and 3 La (1 at 2.38, 1 at 2.69 and 1 at 3.05 Å)"}, "shortest_distances_of_other_pairs_Å": {"La–V": 3.26, "Ca–La": 3.5, "La–La": 3.93}, "lowest_mixture_of_other_formulas": [{"formula": "CaLa3VO8", "space_group": "Cmcm", "share_of_atoms": 0.65, "formation_energy_eV_per_atom": -3.457, "structure_is_by_analogy": true}, {"formula": "LaVO3", "space_group": "Pnma", "share_of_atoms": 0.25, "formation_energy_eV_per_atom": -3.264}, {"formula": "CaO", "space_group": "Fm-3m", "share_of_atoms": 0.1, "formation_energy_eV_per_atom": -3.293, "structure_is_from": "the Materials Project"}], "energy_above_that_mixture_meV_per_atom": 47}, "notes_on_the_results": {"notes": ["Occupations of the d shells' natural orbitals, out of 1 for each spin, with U = 1 eV on V: V, majority 0.97, 0.35 × 2, 0.20 × 2 and minority 0.31 × 2, 0.16 × 2, 0.13.", "The electrons with a U may settle in several states, and this is the lowest that a search found in this cell.", "The band gap is indirect, from a point near k = (0.61, −0.36, 0.22) to Γ. Both edges of the gap belong to the majority spin. The least direct gap within one spin lies at a point near k = (0.32, 0.14, 0.25). Here k is in the reciprocal axes of the conventional cell."]}, "run_times": {"relaxation_and_ground_state": ["The learned potential PET-OMat, first guess at the structure, which DFT may not use (10 atoms): 10 s on 4 vCPUs (AMD EPYC).", "r²SCAN+U single point, 7 runs: from 5 s (10 atoms, 50 k-points, light settings) to 12 s (20 atoms, 25 k-points, spin-polarised, light settings) on 4 vCPUs (AMD EPYC), summing to 60 s.", "r²SCAN+U single point, 7 runs (spin-polarised): from 8 s (20 atoms, 32 k-points, light settings) to 33 s (20 atoms, 200 k-points) on 16 vCPUs (AMD EPYC), summing to 1.8 min.", "r²SCAN+U search for the lowest filling of the orbitals, 2 runs (10 atoms, 3×3×3 k-mesh, spin-polarised, light settings): 7 to 32 s each on 4 vCPUs (AMD EPYC).", "r²SCAN+U relaxation (10 atoms, 4×4×4 k-mesh, spin-polarised, 6 steps): 21 s on 4 vCPUs (AMD EPYC).", "r²SCAN+U single point with band energies, 3 runs (10 atoms, 400 k-points, spin-polarised): from 12 s (bands at 89 k-points) to 13 s (bands at 41 k-points) on 16 vCPUs (AMD EPYC), summing to 37 s.", "Together these used 47 vCPU-minutes."]}}